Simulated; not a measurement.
{"formula": "HfPtSn", "space_group": "F-43m", "property": "relaxed structure and ground state", "method": {"name": "AM05", "program": "VASP 6.6.1", "in_general": "The crystal is relaxed with density functional theory in VASP, a plane-wave PAW code, using AM05, a GGA functional, with spin. DFT starts from a learned potential's guess (PET-MAD or PET-OMat) where that lies near the starting structure, and from the starting structure too where the guess goes far. A few collinear magnetic orders are tried wherever a moment survives, and the relaxation keeps the starting symmetry unless such an order lowers it. All this is at 0 K, for perfectly ordered crystals, without zero-point energy, spin–orbit coupling, a Hubbard U or long-range dispersion forces. VASP gives the energies, forces and stresses, and our own optimiser moves the atoms and the cell, with the stress corrected for the finite cutoff."}, "structure": {"cell": {"a": 6.299}, "sites": [["Hf", "4a", 0, 0, 0], ["Pt", "4c", 0.25, 0.25, 0.25], ["Sn", "4b", 0.5, 0.5, 0.5]], "relaxed_in": "AM05", "starting_structure": "a calculated one from the Open Quantum Materials Database", "before_relaxation": {"space_group": "F-43m", "cell": {"a": 6.37}, "sites": [["Hf", "4a", 0, 0, 0], ["Pt", "4c", 0.25, 0.25, 0.25], ["Sn", "4b", 0.5, 0.5, 0.5]]}}, "values": {"volume_Å3_per_atom": 20.83, "density_g_per_cm3": 13.08, "formation_energy_eV_per_atom": -0.98, "band_gap_eV": 0.93, "least_direct_gap_eV": 1.89, "magnetic_order": "none"}, "notes_on_the_results": {"notes": ["Relaxed HfPtSn: space group F-43m, 3 atoms in the primitive cell, 20.83 Å³ per atom, 13.08 g/cm³", "Neighbours: Hf has 4 Pt at 2.73 Å and 6 Sn at 3.15 Å. Pt has 4 Sn at 2.73 Å and 4 Hf at 2.73 Å. Sn has 4 Pt at 2.73 Å and 6 Hf at 3.15 Å.", "Formation energy: −0.980 eV per atom, from hcp Hf (space group P6_3/mmc), fcc Pt (space group Fm-3m) and grey Sn (space group Fd-3m).", "Magnetism: no moments survive from a start with parallel spins.", "Band gap (AM05): 0.93 eV, indirect, from Γ to X. The least direct gap is 1.89 eV, at X."]}, "run_times": {"this_calculation": ["The learned potential PET-MAD, first guess at the structure, which DFT may not use (3 atoms): 14 s on 4 vCPUs (AMD EPYC).", "VASP, AM05 single point, 2 runs (3 atoms): 16 s (7×7×7 k-mesh) and 17 s (4×4×4 k-mesh, spin-polarised, light settings) on 16 vCPUs.", "The learned potential PET-OMat, finite-difference Hessian to precondition DFT's relaxation (3 atoms): 10 s on 4 vCPUs (AMD EPYC).", "VASP, AM05 relaxation (3 atoms, 5×5×5 k-mesh, 3 steps): 28 s on 16 vCPUs (Intel Xeon).", "VASP, AM05 single point with band energies (3 atoms, 7×7×7 k-mesh, bands at 118 k-points): 39 s on 16 vCPUs (AMD EPYC).", "Together these used 28 vCPU-minutes."]}}